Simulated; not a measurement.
{"formula": "Nb4GaC3", "space_group": "P6_3/mmc", "property": "orbital make-up of the electronic states", "method": {"name": "r²SCAN, with Löwdin's projections of the states", "program": "our DFT code", "known_error": "In our tests on 61 crystals, our DFT code and VASP agreed within 0.05 eV on a centre and 1 point on a share nine times in ten, but another choice of orbitals often changes a share by 10 to 60% of itself, and typically moves a centre by 0.1 eV, or by 0.3 for an early metal's d and 0.7 for a metal's p."}, "notes": ["Our DFT code projects the states on free atoms' orbitals, made orthogonal by Löwdin's method, and our own script averages over energy, so counts and shares are approximate.", "A shell's centre is the mean energy of the middle 80% of its filled states, over all its element's atoms, and its marks are the means around their 10% and 90% points. Its count includes its share of the bonds, so a formally empty shell has one too.", "Energies are from the Fermi level, and states are counted down to −17 eV. A shell may have gaps between its marks, so its centre is a mean and needn't be a level. Weight in a distant band can pull a mark far out, and the centre too.", "Densities of states are of both spins, and are converged to about 5%, except beside narrow peaks and in dips. Those at the Fermi level are averaged over about 0.1 eV, so beside a steep edge they take in its tail.", "The rest of the states lies in shells that aren't named, such as most elements' outer s, or in no orbital, as between the atoms. Most metals' empty p shells aren't projected on, so their neighbours' counts and shares take in part of that weight."], "values": {"filled_shells": {"Nb 4d": {"electrons_per_atom": 4.0, "centre_eV": -3.99, "lower_mark_eV": null, "upper_mark_eV": -1.0}, "Ga 4s": {"electrons_per_atom": 1.1, "centre_eV": -6.66, "lower_mark_eV": -9.0, "upper_mark_eV": -3.7}, "Ga 4p": {"electrons_per_atom": 2.1, "centre_eV": -3.19, "lower_mark_eV": -7.4, "upper_mark_eV": -1.6}, "C 2p": {"electrons_per_atom": 3.2, "centre_eV": -4.77, "lower_mark_eV": -6.4, "upper_mark_eV": -2.5}}, "states_at_the_fermi_level_per_eV_per_atom": 0.28, "mean_states_per_eV_per_atom_in_ranges_from_the_fermi_level": {"−1.5 to 0 eV": 0.3, "−0.3 to 0 eV": 0.27, "0 to 0.3 eV": 0.36, "0 to 1.5 eV": 0.53}, "shares_at_the_fermi_level_percent": {"Nb 4d": 77, "C 2p": 11, "Ga 4p": 7, "Ga 4s": 2, "the rest": 3}, "states_at_the_fermi_level_per_eV_per_atom_of_its_element": {"Nb 4d": 0.43, "Ga 4s": 0.049, "Ga 4p": 0.15, "C 2p": 0.083}}, "structure": {"cell": {"a": 3.153, "c": 23.933}, "sites": [["Nb", "4e", 0, 0, 0.1586], ["Nb", "4f", "1/3", "2/3", 0.0559], ["Ga", "2c", "1/3", "2/3", 0.25], ["C", "2a", 0, 0, 0], ["C", "4f", "1/3", "2/3", 0.6096]], "relaxed_in": "r²SCAN", "starting_structure": "a calculated one, made by putting other elements into a structure from the Materials Project or the Crystallography Open Database and relaxing it with the learned potential PET-OMat"}, "ground_state": {"method": "r²SCAN", "program": "our DFT code", "energy_above_hull_meV_per_atom": 0, "magnetic_order": "none"}, "notes_on_the_results": {"notes": ["Part of Nb 4d lies far down, among the s bands, which pull its lower mark down to −9.2 eV, so that isn't given as a value.", "Within 1.5 eV of the Fermi level the density of states, per eV and atom and averaged over about 0.1 eV, is highest (0.81) at the upper end of that range. Within 1.5 eV of the Fermi level it is lowest (0.064) at −0.65 eV."]}, "run_times": {"this_property": ["Our DFT code, r²SCAN single point with density of states (16 atoms, 507 k-points, 1,728-point k-mesh for the density of states): 21 s on 16 vCPUs (AMD EPYC)."]}}